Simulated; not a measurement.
{"formula": "Yb2CoIr3", "space_group": "R-3m", "property": "magnetic ground state among collinear orders", "method": {"name": "r²SCAN", "program": "dft", "known_error": "On metals of V to Ni other than oxides and halides in our tests, it told rightly whether a magnet has a net moment or is an antiferromagnet in 82 of 96, made strong magnets' net moments 14% too large on average, and gave moments to 13 of 22 that have no magnetic order. Its competing phases and elements may have used any of our builds. Put on one zero, their energies agreed within 0.13 meV per atom in nine of ten, but about one magnetic run in fifty ended in another state."}, "notes": ["The moments are spins alone, and a site's is that within a sphere whose radius is about 0.4 of its atom's shortest bond.", "The values with spin–orbit coupling rest on a further run, with no atom moved and the spins started along c. All the others leave it out.", "Moments that are too large can reverse the polarisation's sign, as they do in iron.", "r²SCAN binds trivalent Yb too weakly, by about 0.6 eV for each Yb atom beyond its usual error, and divalent YbCl₂ by 0.4, in our tests against measurement. It also puts Yb's filled 4f levels too high, which narrows the gap of a compound of divalent Yb or closes it.", "In our tests r²SCAN made most magnetic metals' net moments too large, a few by over half. A weak moment can be several times too large, and even a large one may not be real."], "caution": "Some of these results are doubtful; see the notes after them.", "structure": {"cell": {"a": 5.346, "c": 12.293}, "sites": [["Yb", "6c", 0, 0, 0.3746], ["Co", "3a", 0, 0, 0], ["Ir", "9d", 0.5, 0, 0.5]], "relaxed_in": "r²SCAN", "starting_structure": "a guess, made by putting other elements into another crystal's structure, and relaxing or resizing it with learned potentials"}, "values": {"magnetic_order": "ferromagnetic", "kind_of_order_is_decided_in_this_method": false, "net_moment_μB_per_formula_unit": 2.44, "magnetisation_T": 0.28, "site_moments_μB": {"Yb": 0.29, "Co": 1.61, "Ir": 0.18}, "spin_polarisation_at_fermi_level_percent": -68, "with_spin_orbit": {"sizes_of_spin_moments_μB": {"Yb": 0.2, "Co": 1.63, "Ir": 0.14}, "net_spin_moment_μB_per_formula_unit": 2.19}, "without_it_on_the_same_k_points": {"sizes_of_spin_moments_μB": {"Yb": 0.28, "Co": 1.61, "Ir": 0.19}, "net_spin_moment_μB_per_formula_unit": 2.47}, "list_of_orders": [{"order": "parallel spins", "energy_meV_per_magnetic_atom": 0}, {"order": "spins opposed in 1/6 of the Co–Co pairs at 5.13 Å (0.4 μB on Yb)", "energy_meV_per_magnetic_atom": 1.5}, {"order": "spins opposed in 1/3 of the Co–Co pairs at 5.13 Å (0.4 μB on Yb)", "energy_meV_per_magnetic_atom": 22}, {"order": "spins opposed in 2/3 of the Co–Co pairs at 5.13 Å (0.4 μB on Yb)", "energy_meV_per_magnetic_atom": 57}, {"order": "spins opposed in all of the Co–Co pairs at 5.13 Å", "energy_meV_per_magnetic_atom": 128}]}, "ground_state": {"method": "r²SCAN", "program": "dft", "energy_above_hull_meV_per_atom": 0}, "notes_on_the_results": {"notes": ["By their coarse meshes of k-points, the list's energies can be several meV off.", "The polarisation is averaged over about 0.1 eV, and is negative since it favours the minority spin.", "The magnetic order is undecided, since the lowest states are too close to rank with confidence. One of them has opposed spins and no net moment, and the values are for another.", "This is the lowest state found from six collinear starts. The list's distances and energies, per Co, are from rougher runs with fewer k-points, on the structure relaxed from parallel spins. With the two compared states relaxed and with the full k-points, the best other state lies 1.3 meV per Co higher. The best other state turns over less often than the simplest orders do, as with two layers up and two down, or unevenly, as with one spin in four. Against parallel spins, the lowest of the simplest lies at +21 meV per Co with the full k-points. The list leaves out the state without moments, which lies at +379.", "Spin–orbit coupling takes the ground state's density of states at the Fermi level from 1.67 to 2.63 per eV per atom. So large a change may come from a sharp peak, and is then unreliable."]}}